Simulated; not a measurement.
{"formula": "La3Cr2N6", "space_group": "I4/mmm", "property": "magnetocrystalline anisotropy and orbital moments", "method": {"name": "r²SCAN with spin–orbit coupling, in the projected form, by second variation, summed by tetrahedra", "program": "dft", "known_error": "On 20 ferromagnetic metals in our tests, given their measured structures and orders, it had the measured easy direction for 16 and the anisotropy constant within a factor of two for 10, but another order can reverse its sign. r²SCAN has no unique form for spins that can tilt. On 60 random magnets with small cells, in the DFT code but with smearing, older PAW data and coarser k-meshes, the spin–orbit part in its multicollinear form, which we trust less, differed from the projected form's by a median of 21%, and had the other sign for 6. In the projected form, second variation came within 10% of self-consistent runs for 56 of the 58 of those that had both."}, "notes": ["The anisotropy is for 0 K, and includes the dipolar energy. We haven't tested the orbital moments against measurements.", "An element's sites are numbered as they come in the structure.", "The remaining notes are on the crystal's structure and ground state.", "r²SCAN can give a metal moments that are too large, or that the real one lacks, and can choose the wrong order."], "values": {"anisotropy_constant_MJ_per_m3": 0.33, "anisotropy_energy_meV_per_magnetic_atom": 0.15, "easy_axis": "c", "direction_is_clear_of_the_k_point_error": true, "orbital_moments_μB": {"spins along c": {"Cr": -0.023}, "spins along a": {"Cr": -0.021}}}, "structure": {"cell": {"a": 3.846, "c": 20.057}, "sites": [["La", "2a", 0, 0, 0], ["La", "4e", 0, 0, 0.1802], ["Cr", "4e", 0, 0, 0.3982], ["N", "4e", 0, 0, 0.3066], ["N", "8g", 0, 0.5, 0.0865]], "relaxed_in": "r²SCAN", "starting_structure": "a calculated one from the Materials Project"}, "ground_state": {"method": "r²SCAN", "program": "dft", "energy_above_hull_meV_per_atom": 111, "magnetic_order": "antiferromagnetic"}, "notes_on_the_results": {"notes": ["In the calculated order, spins are parallel out to 3.85 Å, and opposed in all of the Cr–Cr pairs at 4.08 Å and in none at 5.44 Å. The real crystal's pattern can be another.", "Spin–orbit coupling is added to the collinear state by second variation. In r²SCAN the spin moments within atomic spheres are Cr ±1.23, N2 ±0.14 μB.", "The easy axis is c. Spins at right angles to it, along a, cost 0.154 meV per magnetic atom more, so K = 0.332 MJ/m³, to within about 0.038 from the k-points and how they are summed.", "In meV per magnetic atom, the energy along a less that along c is made of +0.154 from spin–orbit coupling in second variation with smearing, +0.005 from removing the smearing and −0.005 from the dipolar fields between the atoms (without a sample's shape). Half the change in each element's spin–orbit energy is La +0.039, Cr +0.110, N +0.003. That splits what two elements cause together equally between them, and would add up to the first part if second order were exact.", "Orbital moments are means over a site's atoms, projected on orthogonalised (Löwdin) atomic orbitals, in second variation, and positive where parallel to the atom's spin.", "The dipolar part is summed over the spin density of the run without spin–orbit coupling. It leaves out each atom's field on itself, taking an atom to be all the points that lie nearest to it. With touching spheres as the atoms, it would be −0.003 meV per magnetic atom, in place of −0.005.", "In its projected form, r²SCAN sees the spin density only along the direction that is being tested, so a tilt of the spins away from that direction has no exchange field.", "The finest k-mesh has 2,304 points. The directions' energies are summed on it by tetrahedra, which have no smearing but converge more slowly with the k-mesh. The density, the spin and orbital moments and the elements' shares have a Gaussian smearing of 0.1 eV. The PAW data and the cutoff, of 561 eV, are the defaults of the DFT code."]}, "run_times": {"this_property": ["r²SCAN single point (11 atoms, 288 k-points, spin-polarised): 43 s on 4 vCPUs (Intel Xeon).", "NumPy and SciPy, dipolar sum over the spin density: 8 s on 4 vCPUs (Intel Xeon).", "r²SCAN single point with force-theorem magnetic anisotropy, continued from the converged state (11 atoms, 288 k-points, 2,304-point k-mesh for the non-self-consistent bands, spin-polarised): 6.6 min on 4 vCPUs (Intel Xeon).", "Together these used 30 vCPU-minutes."]}}